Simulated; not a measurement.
{"formula": "Li4Bi2O5", "space_group": "P-1", "property": "relaxed structure and formation energy", "method": {"name": "r²SCAN", "program": "dft", "known_error": "On oxides and halides in our tests, it missed measured formation enthalpies by 0.07 eV per atom and volumes by 1% on average. Its competing phases and elements may have used any of our builds. Put on one zero, their energies agreed within 0.13 meV per atom in nine of ten, but about one magnetic run in fifty ended in another state."}, "notes": ["A learned potential took the relaxation's first steps, and DFT finished it. No distortion of lower symmetry was looked for, except any that an order of spins or orbitals brings, so the crystal may be unstable against one.", "The values with spin–orbit coupling rest on a further run, with no atom moved. All the others leave it out. In our tests on four compounds of Pb, formation energies lay 0.12 eV per atom below measured enthalpies on average without the coupling, and 0.03 below with it.", "The hull is built from a list of measured and predicted phases of these elements, in the same method. Most of those were relaxed by a learned potential and then loosely by DFT, which in a few left the potential's cell as it was.", "Without spin–orbit coupling, which lowers free atoms of Tl, Pb, Bi and Po, the cohesive energy is too high.", "A label such as Li1 counts that element's sites, in the structure's order.", "The formation energy is relative to bcc Li, rhombohedral Bi and O₂ molecules.", "The relaxed crystal is itself among the listed phases, one from the Materials Project."], "structure": {"cell": {"a": 5.513, "b": 7.564, "c": 7.704, "alpha": 89.79, "beta": 70.53, "gamma": 70.8}, "sites": [["Li", "2i", 0.1257, 0.171, 0.1703], ["Li", "2i", 0.134, 0.8192, 0.4676], ["Li", "2i", 0.1608, 0.4967, 0.8498], ["Li", "2i", 0.2718, 0.752, 0.0863], ["Bi", "2i", 0.3255, 0.0845, 0.7496], ["Bi", "2i", 0.3472, 0.3853, 0.3804], ["O", "2i", 0.0267, 0.0104, 0.6888], ["O", "2i", 0.033, 0.6069, 0.6361], ["O", "2i", 0.0369, 0.2855, 0.9633], ["O", "2i", 0.4298, 0.6065, 0.2525], ["O", "2i", 0.4797, 0.8451, 0.8764]], "relaxed_in": "r²SCAN", "before_relaxation": {"source": "a calculated one from the Alexandria database", "space_group": "P-1", "cell": {"a": 5.639, "b": 7.644, "c": 7.825, "alpha": 89.43, "beta": 70.27, "gamma": 70.88}, "sites": [["Li", "2i", 0.1289, 0.1709, 0.1696], ["Li", "2i", 0.1333, 0.8182, 0.4694], ["Li", "2i", 0.1613, 0.4962, 0.8484], ["Li", "2i", 0.2706, 0.7548, 0.088], ["Bi", "2i", 0.3225, 0.0844, 0.7476], ["Bi", "2i", 0.3436, 0.3872, 0.3822], ["O", "2i", 0.026, 0.0098, 0.6875], ["O", "2i", 0.0335, 0.6059, 0.636], ["O", "2i", 0.0359, 0.2854, 0.9625], ["O", "2i", 0.4328, 0.6114, 0.2567], ["O", "2i", 0.4827, 0.8435, 0.8726]]}}, "values": {"formation_energy_eV_per_atom": -1.692, "energy_above_hull_meV_per_atom": 29, "cohesive_energy_eV_per_atom": 3.97, "band_gap_eV": 2.95, "gap_is_direct": false, "least_direct_gap_eV": 3.0, "density_g_per_cm3": 6.15, "volume_Å3_per_atom": 12.91, "magnetic_order": "none", "formation_energy_with_spin_orbit_eV_per_atom": -1.628, "band_gap_with_spin_orbit_eV": 2.86, "least_direct_gap_with_spin_orbit_eV": 2.88, "dimensions_of_bonding": 3, "is_polar": false, "nearest_neighbours_Å": {"Li–O": 1.93, "Bi–O": 2.04}, "neighbours": {"Li1 and Li3": "4 O at 1.94 to 2.07 Å [LiO₄, with angles of 93 to 126°]", "Li2": "4 O at 1.96 to 2.16 Å [LiO₄, with angles of 90 to 152°]", "Li4": "4 O (2 at 1.93, 1 at 1.97 and 1 at 2.26 Å) [LiO₄, with angles of 90 to 123°]", "Bi1": "3 O (1 at 2.06, 1 at 2.09 and 1 at 2.12 Å), 9 Li at 2.92 to 3.58 Å and 1 Bi at 3.39 Å", "Bi2": "4 O (1 at 2.04, 1 at 2.12 and 2 at 2.35 Å), 7 Li at 3.06 to 3.46 Å and 2 Bi at 3.39 and 3.47 Å", "O1": "4 Li at 1.96 to 2.26 Å and 1 Bi at 2.09 Å", "O2": "3 Li (1 at 2.00, 1 at 2.07 and 1 at 2.16 Å) and 2 Bi at 2.12 and 2.35 Å", "O3": "4 Li (2 at 1.94, 1 at 1.97 and 1 at 2.02 Å) and 1 Bi at 2.06 Å", "O4": "3 Li (1 at 1.93, 1 at 2.00 and 1 at 2.12 Å) and 1 Bi at 2.04 Å", "O5": "2 Li at 1.93 and 2.05 Å and 2 Bi at 2.12 and 2.35 Å"}, "shortest_distances_of_other_pairs_Å": {"Li–Li": 2.39}, "lowest_mixture_of_other_formulas": [{"formula": "Li3BiO3", "space_group": "P-1", "share_of_atoms": 0.636, "formation_energy_eV_per_atom": -1.79, "structure_is_from": "the Materials Project"}, {"formula": "LiBiO2", "space_group": "C2/c", "share_of_atoms": 0.364, "formation_energy_eV_per_atom": -1.602, "structure_is_from": "the Materials Project"}], "energy_above_that_mixture_meV_per_atom": 29}, "notes_on_the_results": {"notes": ["Through its 4 O, each Li shares edges with 1 to 3 Li and 0 to 1 Bi, and corners with 4 to 7 Li (Li–O–Li 90 to 154°) and 3 to 5 Bi. Through its 3 O, Bi1 shares an edge with 1 Li, and corners with 8 Li and 1 Bi (Bi–O–Bi 98°). Through its 4 O, Bi2 shares edges with 2 Li and 1 Bi, and corners with 7 Li and 1 Bi (Bi–O–Bi 98°).", "Learned potentials relaxed some other structures of this formula and put them higher, and DFT didn't calculate them. The nearest is in space group Pnna, and is estimated to lie about 70 meV per atom higher.", "No moments survive from a start with parallel spins.", "The band gap is indirect, from a point near k = (0.49, 0.14, 0.29) to a point near k = (0.27, 0.1, 0.16). At their nearest, the two edges' k-points lie 0.26 Å⁻¹ apart. The least direct gap lies at a point near k = (0.4, 0.14, 0.24). Here k is in the reciprocal axes of the conventional cell.", "Without spin–orbit coupling, a wide gap in r²SCAN of an oxide of Bi is typically within about 10% of the measured edge of absorption."]}, "run_times": {"relaxation_and_ground_state": ["The learned potential PET-MAD, first guess at the structure, which DFT may not use (22 atoms): 15 s on 4 vCPUs (AMD EPYC).", "r²SCAN single point, 2 runs (22 atoms): 9 s (144 k-points) and 13 s (36 k-points, spin-polarised) on 16 vCPUs.", "r²SCAN single point (22 atoms, 32 k-points): 14 s on 4 vCPUs (Intel Xeon).", "r²SCAN relaxation (22 atoms, 36 k-points, 7 steps): 14 s on 16 vCPUs (Intel Xeon).", "r²SCAN single point with band energies, 4 runs (22 atoms, 36 k-points): from 8 s (bands at 15 k-points) to 16 s (bands at 144 k-points) on 16 vCPUs (Intel Xeon), summing to 52 s.", "r²SCAN+SOC single point with band energies (22 atoms, 32 k-points, bands at 15 k-points): 20 s on 16 vCPUs (Intel Xeon).", "Together these used 31 vCPU-minutes."]}}